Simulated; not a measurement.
{"formula": "Y2MnSi2", "space_group": "C2/m", "property": "Bader charges", "method": {"name": "r²SCAN, with Bader's analysis of the density", "program": "our DFT code", "known_error": "In our tests on over 100 crystals, our DFT code's and VASP's mean charges of an element differed by 0.01 e in the median, and by about 0.3 e at most, in perchlorates, where our DFT code's match a calculation with all the electrons."}, "notes": ["Sites are numbered by element in the order of the structure's list, and are given only where an element's atoms differ by 0.05 e or more.", "A Bader charge is not an oxidation state: in a salt it's usually smaller, and in an alloy it also counts how the atoms share the space.", "Our own script averages the atoms' charges, and gives any maximum of the density on a bond between two like atoms of a non-metal or metalloid to those atoms.", "Electrons between the atoms, as in an electride, count as an atom's unless the density has a maximum there.", "The remaining notes are on the crystal's structure and ground state.", "r²SCAN can give a metal moments that are too large, or that the real one lacks, and can choose the wrong order."], "structure": {"cell": {"a": 10.788, "b": 4.211, "c": 10.064, "beta": 117.93}, "sites": [["Y", "4i", 0.005, 0, 0.1777], ["Y", "4i", 0.1871, 0, 0.6068], ["Mn", "4i", 0.274, 0, 0.1305], ["Si", "4i", 0.3633, 0, 0.9367], ["Si", "4i", 0.4892, 0, 0.6154]], "relaxed_in": "r²SCAN", "starting_structure": "a calculated one, made by putting other elements into a structure from the Materials Project or the Crystallography Open Database and relaxing it with the learned potential PET-OMat"}, "values": {"mean_charges_e": {"Y": 1.54, "Mn": 0.03, "Si": -1.56}, "charges_of_unlike_sites_e": {"Si1": -1.4, "Si2": -1.71}, "mean_basin_volumes_Å3": {"Y": 16.6, "Mn": 16.6, "Si": 25.6}}, "ground_state": {"method": "r²SCAN", "program": "our DFT code", "energy_above_hull_meV_per_atom": 0, "magnetic_order": "antiferromagnetic"}, "run_times": {"this_property": ["Our DFT code, r²SCAN single point with Bader charges (10 atoms, 480 k-points, spin-polarised): 55 s on 16 vCPUs (AMD EPYC)."]}}